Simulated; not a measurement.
{"formula": "Li2MgGeBr6", "space_group": "R3", "property": "orbital make-up of the electronic states", "method": {"name": "r²SCAN+rVV10, with Löwdin's projections of the states", "program": "our DFT code", "known_error": "In our tests on 61 crystals, our DFT code and VASP agreed within 0.05 eV on a centre and 1 point on a share nine times in ten, but another choice of orbitals often changes a share by 10 to 60% of itself, and typically moves a centre by 0.1 eV, or by 0.3 for an early metal's d and 0.7 for a metal's p."}, "notes": ["Our DFT code projects the states on free atoms' orbitals, made orthogonal by Löwdin's method, and our own script averages over energy, so counts and shares are approximate.", "A shell's centre is the mean energy of the middle 80% of its filled states, over all its element's atoms, and its marks are the means around their 10% and 90% points. Its count includes its share of the bonds, so a formally empty shell has one too.", "Energies are from the valence-band top, and states are counted down to −17 eV. A shell may have gaps between its marks, so its centre is a mean and needn't be a level. Weight in a distant band can pull a mark far out, and the centre too.", "The shares of the highest filled and the lowest empty state are means over any states that are degenerate with them. Those within 0.3 eV can differ, since a flatter band nearby can outweigh that state.", "The rest of the states lies in shells that aren't named, such as most elements' outer s, or in no orbital, as between the atoms. Most metals' empty p shells aren't projected on, so their neighbours' counts and shares take in part of that weight.", "These states are calculated without spin–orbit coupling, which would split Br 4p.", "The remaining notes are on the crystal's structure and ground state.", "The gap of a halide in r²SCAN+rVV10 is typically 25 to 35% too narrow, by our tests."], "values": {"filled_shells": {"Ge 4s": {"electrons_per_atom": 2.0, "centre_eV": -5.9, "lower_mark_eV": -8.4, "upper_mark_eV": -0.1}, "Ge 4p": {"electrons_per_atom": 1.6, "centre_eV": null, "lower_mark_eV": null, "upper_mark_eV": -1.9}, "Br 4p": {"electrons_per_atom": 5.6, "centre_eV": -2.04, "lower_mark_eV": -3.7, "upper_mark_eV": -0.8}}, "shares_within_0.3_eV_of_the_valence_band_top_percent": {"Br 4p": 77, "Ge 4s": 21, "the rest": 2}, "shares_within_0.3_eV_of_the_conduction_band_bottom_percent": {"Ge 4p": 60, "Br 4p": 17, "the rest": 23}, "shares_of_the_highest_filled_state_percent": {"Br 4p": 79, "Ge 4s": 19, "the rest": 2}, "shares_of_the_lowest_empty_state_percent": {"Ge 4p": 57, "Br 4p": 15, "the rest": 27}}, "structure": {"cell": {"a": 6.769, "c": 18.726}, "sites": [["Li", "3a", 0, 0, 0], ["Li", "3a", 0, 0, 0.4948], ["Mg", "3a", 0, 0, 0.6852], ["Ge", "3a", 0, 0, 0.1874], ["Br", "9b", 0.0107, 0.6941, 0.5938], ["Br", "9b", 0.009, 0.3405, 0.7569]], "relaxed_in": "r²SCAN+rVV10", "starting_structure": "a calculated one from the Alexandria database"}, "ground_state": {"method": "r²SCAN+rVV10", "program": "our DFT code", "energy_above_hull_meV_per_atom": 37, "magnetic_order": "none"}, "notes_on_the_results": {"notes": ["Part of Ge 4p lies far down, among the s bands, which pull its lower mark down to −13.7 eV, and can pull its centre too, which comes out at −4.24 eV, so neither is given as a value."]}, "run_times": {"this_property": ["Our DFT code, r²SCAN+rVV10 single point with density of states (10 atoms, 5×5×5 k-mesh, 10×10×10 k-mesh for the density of states): 30 s on 16 vCPUs (Intel Xeon)."]}}